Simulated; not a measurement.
{"material": "amorphous Al₀.₅Ta₀.₅O₁.₄₅N₀.₃₆ on InP", "family": "amorphous insulators on silicon, germanium and other cubic channels", "design": {"channel": "InP", "host": "Al", "guest": "Ta", "share": 0.5, "nitrogen": 0.2}, "what": "one cell of amorphous Al₀.₅Ta₀.₅O₁.₄₅N₀.₃₆", "formula": "Al19Ta19N14O55", "method": "Quenched from the melt with the learned potential PET-MAD, which also gave the vibrations, and relaxed with its cell in r²SCAN (our DFT code). The gap with vibrations is from one snapshot, so its difference from the gap at rest is noisy. A gap is at Γ. It passes over one filled level for every 20 anions, and up to as many empty ones that are spread over fewer than ten atoms. The optical permittivity is from r²SCAN in VASP.", "check_against_measurements": {"summary": "This method failed its check, against internal photoemission from one group on 12 channels and photoemission from seven groups on silicon. Between channels, a change in the insulator's conduction edge over the channel's valence edge was 0.68 eV off (root mean square), where 0.5 was allowed and predicting no change gives 0.70. A change of insulator was 0.69 eV off for electrons, against 0.64, and 0.87 for holes, against 0.92. Without silica, both were about twice as far off as predicting no change. Against internal photoemission, the conduction edges of insulators other than silica lay 0.5 eV too low on silicon, on average, and 0.5 eV too high on germanium. Barriers for holes were 0.7 eV too high on average, and Al₂O₃'s and HfO₂'s on silicon 0.9 to 2.3 eV too high. Nine of the alloy channels weren't compared, SiGe among them. The channel's gap, which the barrier for electrons subtracts, is unchecked, as are the density, the permittivity and the bonds.", "properties": {}}, "caveats": ["By our own rule, a cell is partly crystallised if its cations' strongest Bragg peak is over half a perfect crystal's. Glassy ones have 0.15 to 0.4 of it, and some lie between.", "The hybrid's gaps of these glasses can miss those of real films by about 2 eV either way. Silica's is 9.9 eV against a measured 8.9 (Afanas'ev and Stesmans, 2000)."], "quench_ps": 13.8, "partly_crystallised": false, "density_g_cm3": 5.721, "optical_permittivity_zz": 3.944, "gap_ev": {"r2scan": 3.353, "hse06": 4.243, "dielectric_dependent_pbe0": 5.031, "dielectric_dependent_pbe0_with_vibrations": 4.693}, "cations": {"Al": {"anions_around": 4.263, "median_bond_angstrom": 1.791}, "Ta": {"anions_around": 5.316, "median_bond_angstrom": 1.953}}, "largest_force_left_ev_angstrom": 0.05, "structure_from_learned_potential": {"lattice_angstrom": [[11.363, 0.0, 0.0], [0.0, 11.363, 0.0], [0.0, 0.0, 11.363]], "sites_fractional": [["Ta", 0.5362, 0.5873, 0.6412], ["Ta", 0.7864, 0.7894, 0.5587], ["Al", 0.0098, 0.9402, 0.3186], ["O", 0.2456, 0.218, 0.4032], ["O", 0.1461, 0.7059, 0.6411], ["Ta", 0.3637, 0.5551, 0.9441], ["O", 0.7887, 0.1814, 0.6825], ["Al", 0.4207, 0.9115, 0.4948], ["N", 0.032, 0.8182, 0.4278], ["O", 0.464, 0.1119, 0.9768], ["O", 0.007, 0.2698, 0.6675], ["Ta", 0.0877, 0.2625, 0.0274], ["O", 0.7849, 0.403, 0.5614], ["Ta", 0.687, 0.6144, 0.1378], ["N", 0.715, 0.0431, 0.0207], ["O", 0.6653, 0.5877, 0.7974], ["O", 0.9286, 0.5676, 0.4141], ["O", 0.8928, 0.0363, 0.2891], ["O", 0.2246, 0.4741, 0.3509], ["Al", 0.622, 0.8796, 0.035], ["O", 0.4302, 0.9409, 0.6496], ["Al", 0.1705, 0.0126, 0.1362], ["N", 0.3555, 0.4127, 0.8526], ["N", 0.0348, 0.3657, 0.4448], ["O", 0.0677, 0.764, 0.8464], ["Ta", 0.8035, 0.0031, 0.7157], ["Ta", 0.4398, 0.6913, 0.3652], ["Ta", 0.6079, 0.1491, 0.92], ["O", 0.908, 0.7061, 0.6228], ["Al", 0.9293, 0.4631, 0.5319], ["Al", 0.5816, 0.6838, 0.8855], ["O", 0.3001, 0.7175, 0.9541], ["O", 0.701, 0.8867, 0.1785], ["N", 0.4388, 0.6089, 0.5109], ["O", 0.6848, 0.7283, 0.0076], ["O", 0.6025, 0.2042, 0.538], ["Al", 0.1084, 0.3807, 0.7176], ["O", 0.5136, 0.5881, 0.0012], ["O", 0.9201, 0.8828, 0.9994], ["Ta", 0.7706, 0.3502, 0.1033], ["Al", 0.0186, 0.6526, 0.7216], ["O", 0.8915, 0.2521, 0.0029], ["O", 0.3418, 0.1625, 0.7287], ["O", 0.3068, 0.8058, 0.4505], ["Al", 0.9172, 0.7768, 0.8889], ["Al", 0.1955, 0.8307, 0.9076], ["O", 0.2144, 0.8856, 0.0618], ["Al", 0.6488, 0.8501, 0.3216], ["O", 0.4553, 0.6444, 0.7779], ["N", 0.2504, 0.3714, 0.6305], ["Al", 0.3595, 0.1853, 0.0628], ["O", 0.6682, 0.8948, 0.6326], ["O", 0.5665, 0.255, 0.7778], ["O", 0.6683, 0.6695, 0.5809], ["O", 0.5634, 0.8395, 0.8697], ["Ta", 0.1991, 0.3582, 0.4661], ["Ta", 0.902, 0.0428, 0.9934], ["O", 0.1999, 0.9736, 0.5903], ["O", 0.5301, 0.4161, 0.6413], ["O", 0.3208, 0.7134, 0.2261], ["N", 0.0834, 0.6007, 0.2322], ["O", 0.7734, 0.503, 0.0109], ["O", 0.3049, 0.0947, 0.1765], ["Ta", 0.3932, 0.3194, 0.7252], ["O", 0.4274, 0.3138, 0.1097], ["Ta", 0.6795, 0.3019, 0.6415], ["Al", 0.5566, 0.9169, 0.7383], ["N", 0.6424, 0.0297, 0.3475], ["O", 0.2814, 0.5169, 0.0768], ["O", 0.5891, 0.6857, 0.2558], ["O", 0.4042, 0.0483, 0.4204], ["O", 0.7818, 0.7958, 0.394], ["Ta", 0.9208, 0.2601, 0.806], ["O", 0.4188, 0.5235, 0.2752], ["Al", 0.2798, 0.09, 0.3321], ["Al", 0.7907, 0.5236, 0.8561], ["O", 0.2366, 0.2152, 0.981], ["Al", 0.5423, 0.1351, 0.4123], ["N", 0.0474, 0.0929, 0.071], ["Al", 0.25, 0.5681, 0.2211], ["O", 0.8244, 0.8595, 0.7956], ["N", 0.6472, 0.4491, 0.1882], ["N", 0.526, 0.8241, 0.4172], ["O", 0.4793, 0.8628, 0.091], ["Ta", 0.16, 0.8236, 0.5321], ["O", 0.884, 0.404, 0.2129], ["O", 0.7978, 0.3788, 0.7945], ["Ta", 0.7437, 0.0542, 0.2233], ["O", 0.6401, 0.0413, 0.7865], ["O", 0.2538, 0.9425, 0.8299], ["O", 0.8717, 0.9498, 0.5789], ["N", 0.9198, 0.0803, 0.8306], ["Ta", 0.499, 0.3871, 0.2338], ["O", 0.9915, 0.8344, 0.2086], ["N", 0.0568, 0.3455, 0.8715], ["Al", 0.2965, 0.0155, 0.7088], ["O", 0.6589, 0.2879, 0.9874], ["O", 0.4992, 0.2661, 0.3423], ["Al", 0.344, 0.7995, 0.0931], ["O", 0.9061, 0.6261, 0.8441], ["O", 0.1518, 0.0031, 0.2966], ["N", 0.1104, 0.3437, 0.1699], ["Ta", 0.9652, 0.6987, 0.3003], ["O", 0.0202, 0.5026, 0.6639], ["O", 0.8267, 0.6505, 0.2048], ["Ta", 0.0307, 0.4389, 0.2806], ["O", 0.7298, 0.2194, 0.2013]]}, "structure_after_r2scan": {"lattice_angstrom": [[11.307, -0.164, -0.155], [-0.164, 11.359, -0.121], [-0.155, -0.121, 11.367]], "sites_fractional": [["Ta", 0.5317, 0.5861, 0.6448], ["Ta", 0.7871, 0.7878, 0.5639], ["Al", 0.0113, 0.9418, 0.3287], ["O", 0.2579, 0.2295, 0.3985], ["O", 0.1508, 0.7016, 0.6423], ["Ta", 0.3631, 0.5547, 0.9425], ["O", 0.7867, 0.1823, 0.6778], ["Al", 0.4242, 0.9131, 0.4909], ["N", 0.0359, 0.8163, 0.4295], ["O", 0.4585, 0.1073, 0.9725], ["O", 0.0042, 0.2678, 0.6707], ["Ta", 0.0849, 0.2646, 0.0299], ["O", 0.7875, 0.4018, 0.5584], ["Ta", 0.6825, 0.6135, 0.1342], ["N", 0.7105, 0.0411, 0.0222], ["O", 0.66, 0.5852, 0.8019], ["O", 0.9396, 0.5634, 0.4108], ["O", 0.8964, 0.0388, 0.3086], ["O", 0.223, 0.4889, 0.3581], ["Al", 0.6249, 0.8814, 0.0374], ["O", 0.4295, 0.9402, 0.6474], ["Al", 0.1627, 0.0118, 0.1383], ["N", 0.3595, 0.4073, 0.8568], ["N", 0.0404, 0.3623, 0.4455], ["O", 0.0672, 0.768, 0.8414], ["Ta", 0.7987, 0.008, 0.7061], ["Ta", 0.4381, 0.6902, 0.3656], ["Ta", 0.6032, 0.1461, 0.918], ["O", 0.9115, 0.7027, 0.6178], ["Al", 0.9344, 0.46, 0.5289], ["Al", 0.5799, 0.6847, 0.8871], ["O", 0.2983, 0.7174, 0.9555], ["O", 0.7079, 0.8878, 0.1826], ["N", 0.4364, 0.6081, 0.5108], ["O", 0.6854, 0.7308, 0.0085], ["O", 0.5972, 0.2066, 0.5386], ["Al", 0.1101, 0.3791, 0.7193], ["O", 0.5151, 0.5884, 0.0045], ["O", 0.9137, 0.8817, 0.9935], ["Ta", 0.7705, 0.3499, 0.1052], ["Al", 0.0202, 0.6512, 0.7195], ["O", 0.8924, 0.2592, 0.0016], ["O", 0.3385, 0.1614, 0.7301], ["O", 0.3093, 0.8028, 0.4497], ["Al", 0.9156, 0.7798, 0.8775], ["Al", 0.1984, 0.8304, 0.9071], ["O", 0.2126, 0.8869, 0.0619], ["Al", 0.6519, 0.8406, 0.3195], ["O", 0.4494, 0.6421, 0.7809], ["N", 0.2515, 0.3739, 0.634], ["Al", 0.3559, 0.1802, 0.0586], ["O", 0.6638, 0.8956, 0.6289], ["O", 0.5667, 0.2537, 0.7763], ["O", 0.6661, 0.6679, 0.5892], ["O", 0.5653, 0.8391, 0.8685], ["Ta", 0.2057, 0.3651, 0.4671], ["Ta", 0.8936, 0.0405, 0.9933], ["O", 0.1969, 0.9716, 0.5929], ["O", 0.5305, 0.4153, 0.6407], ["O", 0.3212, 0.7137, 0.224], ["N", 0.084, 0.604, 0.2277], ["O", 0.773, 0.5028, 0.0123], ["O", 0.3027, 0.0959, 0.1759], ["Ta", 0.3953, 0.3173, 0.7268], ["O", 0.4252, 0.3125, 0.1035], ["Ta", 0.6803, 0.3061, 0.6419], ["Al", 0.5562, 0.9136, 0.737], ["N", 0.6443, 0.0315, 0.3517], ["O", 0.2816, 0.5169, 0.0733], ["O", 0.5897, 0.6861, 0.2555], ["O", 0.4045, 0.0487, 0.4187], ["O", 0.781, 0.7886, 0.3995], ["Ta", 0.9186, 0.262, 0.8075], ["O", 0.4168, 0.5216, 0.2729], ["Al", 0.2818, 0.0961, 0.3311], ["Al", 0.7877, 0.5239, 0.8587], ["O", 0.228, 0.208, 0.9822], ["Al", 0.5434, 0.1363, 0.4092], ["N", 0.0375, 0.0955, 0.078], ["Al", 0.2487, 0.5665, 0.2175], ["O", 0.8272, 0.8584, 0.7779], ["N", 0.6457, 0.4472, 0.1853], ["N", 0.5281, 0.8259, 0.4142], ["O", 0.4819, 0.8627, 0.092], ["Ta", 0.1657, 0.8186, 0.5347], ["O", 0.8867, 0.4069, 0.2159], ["O", 0.7945, 0.3796, 0.7934], ["Ta", 0.7492, 0.0544, 0.2344], ["O", 0.6399, 0.0409, 0.7847], ["O", 0.2637, 0.9382, 0.8308], ["O", 0.8681, 0.9536, 0.5717], ["N", 0.9101, 0.0843, 0.8332], ["Ta", 0.4964, 0.3855, 0.2316], ["O", 0.9882, 0.838, 0.2128], ["N", 0.0603, 0.3481, 0.874], ["Al", 0.2985, 0.0125, 0.71], ["O", 0.6561, 0.2849, 0.9879], ["O", 0.5041, 0.2635, 0.3354], ["Al", 0.3429, 0.8019, 0.095], ["O", 0.9035, 0.6268, 0.8394], ["O", 0.1518, 0.007, 0.2991], ["N", 0.1171, 0.3519, 0.1709], ["Ta", 0.968, 0.6986, 0.2979], ["O", 0.0226, 0.5001, 0.6645], ["O", 0.8235, 0.6494, 0.2065], ["Ta", 0.0361, 0.4422, 0.284], ["O", 0.7364, 0.218, 0.2013]]}, "run_times": ["r²SCAN and HSE06 on the channel's crystal in our DFT code (8 atoms): 28 s on 16 vCPUs (AMD EPYC).", "melt, quench and vibrations of the glass with PET-MAD, 6 runs (107 atoms): 2,196 to 2,547 s each on 4 vCPUs (AMD EPYC).", "r²SCAN relaxation of the glass in our DFT code, 6 runs (107 atoms): 166 to 390 s each on 16 vCPUs (AMD EPYC, Intel Xeon).", "levels of the glass in our DFT code, once with HSE06 and twice with dielectric-dependent PBE0, 6 runs (107 atoms): 155 to 775 s each on 16 vCPUs (AMD EPYC, Intel Xeon).", "melt and quench of the insulator on the channel with PET-MAD, 10 runs (251 atoms): 882 to 6,106 s each on 16 vCPUs (AMD EPYC, Intel Xeon).", "r²SCAN relaxation of the stack in our DFT code, 10 runs (251 atoms): 221 to 434 s each on 16 vCPUs (AMD EPYC)."]}